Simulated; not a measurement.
{"formula": "GdNi", "space_group": "Cmcm", "property": "relaxed structure and ground state", "method": {"name": "r²SCAN+D4", "program": "dft", "in_general": "The crystal is relaxed with density functional theory in a plane-wave PAW code, using r²SCAN+D4, with spin. That is r²SCAN, a meta-GGA functional, with the D4 correction for dispersion forces. DFT starts from a learned potential's guess (PET-MAD or PET-OMat) where that lies near the starting structure, and from the starting structure too where the guess goes far. A few collinear magnetic orders are tried wherever a moment survives, and the relaxation keeps the starting symmetry unless such an order lowers it. All this is at 0 K, for perfectly ordered crystals, without zero-point energy, spin–orbit coupling or a Hubbard U. D4 adds an attraction between pairs of atoms, whose strength goes by their elements, their numbers of neighbours and their estimated charges, and a term for triples. For many elements the pairs' strength can change abruptly with the number of neighbours, which put steps of up to 40 meV per atom in the energies of their measured crystals as we scaled the cells. Such steps turned up with Be, Na, Mg, K, Ca, Cr, Mn, Fe, Co, Ni, Rb, Sr, Tc, Ru, Pd, In, Sn, Cs, Ba, Eu, Re, Os, Tl and Pb, though seldom with some of them. Smaller ones, of up to about 7 meV per atom, also turned up with some of the other elements, most often Mo and W.", "caveats": ["In our tests, without D4, r²SCAN made most magnetic metals' net moments too large, a few by over half. A weak moment can be several times too large, and even a large one may not be real."]}, "notes": ["In our tests, without D4, r²SCAN made most magnetic metals' net moments too large, a few by over half. A weak moment can be several times too large, and even a large one may not be real.", "The dispersion term of r²SCAN+D4 can change abruptly with an atom's number of neighbours. As we scaled measured crystals' cells, this put steps of up to 12 meV per atom in the energies of some with Ni. We didn't check this crystal or its elements' references for such a step. One could make its cell and energy wrong."], "values": {"volume_Å3_per_atom": 20.13, "density_g_per_cm3": 8.91, "formation_energy_eV_per_atom": -0.305, "band_gap_eV": 0.0, "magnetic_order": "ferromagnetic", "net_spin_moment_μB_per_formula_unit": 7.44, "largest_atomic_spin_moment_μB": 7.16}, "structure": {"cell": {"a": 3.755, "b": 10.307, "c": 4.162}, "sites": [["Gd", "4c", 0, 0.1395, 0.25], ["Ni", "4c", 0, 0.4303, 0.25]], "relaxed_in": "r²SCAN+D4", "starting_structure": "a measured one from the Crystallography Open Database", "before_relaxation": {"space_group": "Cmcm", "cell": {"a": 3.778, "b": 10.365, "c": 4.221}, "sites": [["Gd", "4c", 0, 0.14, 0.25], ["Ni", "4c", 0, 0.428, 0.25]]}}, "measured": ["Measured at an unlisted temperature: a = 3.778 Å, b = 10.365 Å and c = 4.221 Å (Blanco et al., Journal of Physics: Condensed Matter 4, 8233, 1992; COD 1539780). The relaxed volume is 2.5% smaller. In the measured cell, the relaxed fractional coordinates put every atom within 0.03 Å of its measured place."], "notes_on_the_results": {"notes": ["Relaxed GdNi: space group Cmcm, 4 atoms in the primitive cell, 20.13 Å³ per atom, 8.91 g/cm³", "Neighbours: Gd has 7 Ni (2 at 2.86, 4 at 2.89 and 1 at 3.00 Å) and 8 Gd (2 at 3.55, 4 at 3.61 and 2 at 3.75 Å). Ni has 2 Ni at 2.53 Å (111° apart) and 7 Gd (2 at 2.86, 4 at 2.89 and 1 at 3.00 Å).", "Formation energy: −0.305 eV per atom, from ferromagnetic hcp Gd (space group P6_3/mmc) and ferromagnetic fcc Ni (space group Fm-3m).", "Magnetism: ferromagnetic, with a net moment of 7.44 μB per formula unit (μ₀M = 2.154 T). The moments within atomic spheres, whose radii are about 0.4 of each atom's shortest bond and so grow with it, are Gd 7.16, Ni −0.16 μB.", "This is the lowest state found from ten collinear starts. On the structure relaxed from parallel spins, rougher runs with fewer k-points give the states these energies in meV per Gd, by the share of Gd–Gd pairs that are opposed: parallel, 0; all at 3.55 Å, half at 3.61 Å and all at 3.76 Å, +10.7; half at 3.55 Å, half at 3.61 Å and all at 3.76 Å, +18.4; 1/4 at 3.55 Å, 1/4 at 3.61 Å and none at 3.76 Å, +19.3. With each relaxed and with the full k-points, the best other state lies 8.0 meV per Gd higher. The list leaves out further states, from +25 up.", "Band gap (r²SCAN+D4): none, so it is a metal. The density of states at the Fermi level, averaged over about 0.1 eV, is 0.68 per eV per atom. Its spin polarisation is 11%, in favour of the majority spin."]}, "run_times": {"this_calculation": ["r²SCAN+D4 single point, 9 runs (spin-polarised): from 6 s (4 atoms, 120 k-points) to 20 s (4 atoms, 420 k-points, light settings) on 4 vCPUs, summing to 1.8 min.", "r²SCAN+D4 single point, 7 runs (spin-polarised): from 6 s (8 atoms, 270 k-points, light settings) to 27 s (8 atoms, 1,280 k-points) on 16 vCPUs, summing to 1.7 min.", "r²SCAN+D4 relaxation, 4 runs (spin-polarised, 6 steps): from 11 s (4 atoms, 480 k-points) to 2.9 min (8 atoms, 1,280 k-points) on 16 vCPUs, summing to 4.0 min.", "r²SCAN+D4 single point with band energies (4 atoms, 2,560 k-points, bands at 428 k-points, spin-polarised): 41 s on 16 vCPUs (Intel Xeon).", "Together these used 1.8 vCPU-hours."]}}